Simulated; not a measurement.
{"series": "A molecule breaks one of a surface atom's bonds (the etchant: H₂O; the surface: α-cristobalite SiO₂(101) with 4.9 single silanols per nm²; the site: 1; the bond: to *O (a back bond); the atom's end groups: (OH); the atom's bonds to the solid: 3)", "what_changes": "the proton's relay", "about": "These values are gathered from the members' own records, and the series may have further members that aren't given here. A pair of members is compared in the methods that have both. The methods disagree on it if two put it in opposite orders, each by more than any stated margin, and it's otherwise too close to tell if one is within that margin. Signs are counted likewise. A percentage is null where the mean size is within the margin. Agreement between methods doesn't show that they're right.", "quantities": [{"quantity": "the barrier from the lowest earlier minimum on the surface to the saddle, in eV", "methods_and_checks": ["Plane-wave PAW DFT on slabs in the DFT code, with no zero-point terms. A learned potential proposed the structures, r²SCAN+rVV10 converged them, and any other method is a single point on those. Where 17 saddles from the same search were set against experiments, mostly for small molecules on silicon and metals, r²SCAN+rVV10's energy from the gas was off by 0.38 eV on average (70% of their mean size), and too low in 16. Against seven measured activation energies of eliminations from silanes, halodisilanes and germanes in the gas, r²SCAN+rVV10 with zero-point terms was off by 0.18 eV on average (8%), and missed our mark on the changes between like reactions (0.28 eV off, or about 100% of their mean size). On those molecules ωB97M-V (7%) and CCSD(T) (5%) met our marks. The highest step of one atom's removal didn't predict the measured activation energies of eight whole etches of Si and SiO₂, and missed our mark. Three of those, all by halogens or their atoms, had a stage for which no path to a stable product was found, and the other five were off by 0.8 eV on average (about 80%). RPBE has no dispersion term, so can put a state that dispersion binds, as it does a large adsorbed molecule, far too high. The methods' agreement is therefore also counted without it. A value “on a cluster” is a hybrid's on the slab, corrected to the named method on a cluster that is cut from it, and so isn't independent of that hybrid's."], "members": [{"member": "H₂O", "note": "Its own record lists a doubt.", "r²SCAN+rVV10": 1.71, "CCSD(T) on a cluster": 1.88, "HSE06-D3(BJ)": 1.82, "rev-vdW-DF2": 1.68, "RPBE": 1.89, "ωB97M-V": 1.79}, {"member": "none", "r²SCAN+rVV10": 1.67, "CCSD(T) on a cluster": 1.85, "HSE06-D3(BJ)": 1.76, "rev-vdW-DF2": 1.63, "RPBE": 1.83, "ωB97M-V": 1.75}], "agreement": {"margin": 0.03, "all methods but CCSD(T) on a cluster and RPBE": {"on_each_member's_sign": {"agree": 2, "disagree": 0}, "on_each_pair's_order": {"agree": 1, "disagree": 0}}, "all methods": {"on_each_member's_sign": {"agree": 2, "disagree": 0}, "on_each_pair's_order": {"agree": 0, "disagree": 0, "too_close_to_tell": 1}}, "HSE06-D3(BJ) against r²SCAN+rVV10": {"on_each_member's_sign": {"agree": 2, "disagree": 0}, "on_each_pair's_order": {"agree": 1, "disagree": 0}, "mean_difference": 0.1, "mean_absolute_difference_as_percent_of_the_mean_size": 5.9, "mean_absolute_difference_in_changes_between_members_as_percent_of_their_mean_size": 50.0}, "rev-vdW-DF2 against r²SCAN+rVV10": {"on_each_member's_sign": {"agree": 2, "disagree": 0}, "on_each_pair's_order": {"agree": 1, "disagree": 0}, "mean_difference": -0.035, "mean_absolute_difference_as_percent_of_the_mean_size": 2.1, "mean_absolute_difference_in_changes_between_members_as_percent_of_their_mean_size": 25.0}, "ωB97M-V against r²SCAN+rVV10": {"on_each_member's_sign": {"agree": 2, "disagree": 0}, "on_each_pair's_order": {"agree": 1, "disagree": 0}, "mean_difference": 0.08, "mean_absolute_difference_as_percent_of_the_mean_size": 4.7, "mean_absolute_difference_in_changes_between_members_as_percent_of_their_mean_size": 0.0}, "CCSD(T) on a cluster against r²SCAN+rVV10": {"on_each_member's_sign": {"agree": 2, "disagree": 0}, "on_each_pair's_order": {"agree": 0, "disagree": 0, "too_close_to_tell": 1}, "mean_difference": 0.175, "mean_absolute_difference_as_percent_of_the_mean_size": 10.4, "mean_absolute_difference_in_changes_between_members_as_percent_of_their_mean_size": 25.0}, "RPBE against r²SCAN+rVV10": {"on_each_member's_sign": {"agree": 2, "disagree": 0}, "on_each_pair's_order": {"agree": 1, "disagree": 0}, "mean_difference": 0.17, "mean_absolute_difference_as_percent_of_the_mean_size": 10.1, "mean_absolute_difference_in_changes_between_members_as_percent_of_their_mean_size": 50.0}}}, {"quantity": "the largest rise on the whole way from the reactants to the products, any desorption included, in eV", "methods_and_checks": ["Plane-wave PAW DFT on slabs in the DFT code, with no zero-point terms. A learned potential proposed the structures, r²SCAN+rVV10 converged them, and any other method is a single point on those. Where 17 saddles from the same search were set against experiments, mostly for small molecules on silicon and metals, r²SCAN+rVV10's energy from the gas was off by 0.38 eV on average (70% of their mean size), and too low in 16. Against seven measured activation energies of eliminations from silanes, halodisilanes and germanes in the gas, r²SCAN+rVV10 with zero-point terms was off by 0.18 eV on average (8%), and missed our mark on the changes between like reactions (0.28 eV off, or about 100% of their mean size). On those molecules ωB97M-V (7%) and CCSD(T) (5%) met our marks. The highest step of one atom's removal didn't predict the measured activation energies of eight whole etches of Si and SiO₂, and missed our mark. Three of those, all by halogens or their atoms, had a stage for which no path to a stable product was found, and the other five were off by 0.8 eV on average (about 80%). RPBE has no dispersion term, so can put a state that dispersion binds, as it does a large adsorbed molecule, far too high. The methods' agreement is therefore also counted without it. A value “on a cluster” is a hybrid's on the slab, corrected to the named method on a cluster that is cut from it, and so isn't independent of that hybrid's."], "members": [{"member": "H₂O", "note": "Its own record lists a doubt. It includes the relay's own desorption. In r²SCAN+rVV10 its surface after the step lies 0.45 eV above the lowest product found, so a better way to the gas may need up to that much less.", "r²SCAN+rVV10": 1.85, "CCSD(T) on a cluster": 1.88, "HSE06-D3(BJ)": 1.84, "rev-vdW-DF2": 1.85, "RPBE": 1.89, "ωB97M-V": 1.79}, {"member": "none", "r²SCAN+rVV10": 1.67, "CCSD(T) on a cluster": 1.85, "HSE06-D3(BJ)": 1.76, "rev-vdW-DF2": 1.63, "RPBE": 1.83, "ωB97M-V": 1.75}], "agreement": {"margin": 0.03, "all methods but CCSD(T) on a cluster and RPBE": {"on_each_member's_sign": {"agree": 2, "disagree": 0}, "on_each_pair's_order": {"agree": 1, "disagree": 0}}, "all methods": {"on_each_member's_sign": {"agree": 2, "disagree": 0}, "on_each_pair's_order": {"agree": 0, "disagree": 0, "too_close_to_tell": 1}}, "HSE06-D3(BJ) against r²SCAN+rVV10": {"on_each_member's_sign": {"agree": 2, "disagree": 0}, "on_each_pair's_order": {"agree": 1, "disagree": 0}, "mean_difference": 0.04, "mean_absolute_difference_as_percent_of_the_mean_size": 2.8, "mean_absolute_difference_in_changes_between_members_as_percent_of_their_mean_size": 55.6}, "rev-vdW-DF2 against r²SCAN+rVV10": {"on_each_member's_sign": {"agree": 2, "disagree": 0}, "on_each_pair's_order": {"agree": 1, "disagree": 0}, "mean_difference": -0.02, "mean_absolute_difference_as_percent_of_the_mean_size": 1.1, "mean_absolute_difference_in_changes_between_members_as_percent_of_their_mean_size": 22.2}, "ωB97M-V against r²SCAN+rVV10": {"on_each_member's_sign": {"agree": 2, "disagree": 0}, "on_each_pair's_order": {"agree": 1, "disagree": 0}, "mean_difference": 0.01, "mean_absolute_difference_as_percent_of_the_mean_size": 4.0, "mean_absolute_difference_in_changes_between_members_as_percent_of_their_mean_size": 77.8}, "CCSD(T) on a cluster against r²SCAN+rVV10": {"on_each_member's_sign": {"agree": 2, "disagree": 0}, "on_each_pair's_order": {"agree": 0, "disagree": 0, "too_close_to_tell": 1}, "mean_difference": 0.105, "mean_absolute_difference_as_percent_of_the_mean_size": 6.0, "mean_absolute_difference_in_changes_between_members_as_percent_of_their_mean_size": 83.3}, "RPBE against r²SCAN+rVV10": {"on_each_member's_sign": {"agree": 2, "disagree": 0}, "on_each_pair's_order": {"agree": 1, "disagree": 0}, "mean_difference": 0.1, "mean_absolute_difference_as_percent_of_the_mean_size": 5.7, "mean_absolute_difference_in_changes_between_members_as_percent_of_their_mean_size": 66.7}}}, {"quantity": "the saddle's energy from the gas, in eV", "methods_and_checks": ["Plane-wave PAW DFT on slabs in the DFT code, with no zero-point terms. A learned potential proposed the structures, r²SCAN+rVV10 converged them, and any other method is a single point on those. Where 17 saddles from the same search were set against experiments, mostly for small molecules on silicon and metals, r²SCAN+rVV10's energy from the gas was off by 0.38 eV on average (70% of their mean size), and too low in 16. Against seven measured activation energies of eliminations from silanes, halodisilanes and germanes in the gas, r²SCAN+rVV10 with zero-point terms was off by 0.18 eV on average (8%), and missed our mark on the changes between like reactions (0.28 eV off, or about 100% of their mean size). On those molecules ωB97M-V (7%) and CCSD(T) (5%) met our marks. The highest step of one atom's removal didn't predict the measured activation energies of eight whole etches of Si and SiO₂, and missed our mark. Three of those, all by halogens or their atoms, had a stage for which no path to a stable product was found, and the other five were off by 0.8 eV on average (about 80%). RPBE has no dispersion term, so can put a state that dispersion binds, as it does a large adsorbed molecule, far too high. The methods' agreement is therefore also counted without it. A value “on a cluster” is a hybrid's on the slab, corrected to the named method on a cluster that is cut from it, and so isn't independent of that hybrid's."], "members": [{"member": "H₂O", "note": "Its own record lists a doubt.", "r²SCAN+rVV10": 0.17, "CCSD(T) on a cluster": 0.53, "HSE06-D3(BJ)": 0.35, "rev-vdW-DF2": 0.26, "RPBE": 1.16, "ωB97M-V": 0.42}, {"member": "none", "r²SCAN+rVV10": 0.95, "CCSD(T) on a cluster": 1.19, "HSE06-D3(BJ)": 1.05, "rev-vdW-DF2": 0.95, "RPBE": 1.44, "ωB97M-V": 1.09}], "agreement": {"margin": 0.03, "all methods but CCSD(T) on a cluster and RPBE": {"on_each_member's_sign": {"agree": 2, "disagree": 0}, "on_each_pair's_order": {"agree": 1, "disagree": 0}}, "all methods": {"on_each_member's_sign": {"agree": 2, "disagree": 0}, "on_each_pair's_order": {"agree": 1, "disagree": 0}}, "HSE06-D3(BJ) against r²SCAN+rVV10": {"on_each_member's_sign": {"agree": 2, "disagree": 0}, "on_each_pair's_order": {"agree": 1, "disagree": 0}, "mean_difference": 0.14, "mean_absolute_difference_as_percent_of_the_mean_size": 25.0, "mean_absolute_difference_in_changes_between_members_as_percent_of_their_mean_size": 10.3}, "rev-vdW-DF2 against r²SCAN+rVV10": {"on_each_member's_sign": {"agree": 2, "disagree": 0}, "on_each_pair's_order": {"agree": 1, "disagree": 0}, "mean_difference": 0.045, "mean_absolute_difference_as_percent_of_the_mean_size": 8.0, "mean_absolute_difference_in_changes_between_members_as_percent_of_their_mean_size": 11.5}, "ωB97M-V against r²SCAN+rVV10": {"on_each_member's_sign": {"agree": 2, "disagree": 0}, "on_each_pair's_order": {"agree": 1, "disagree": 0}, "mean_difference": 0.195, "mean_absolute_difference_as_percent_of_the_mean_size": 34.8, "mean_absolute_difference_in_changes_between_members_as_percent_of_their_mean_size": 14.1}, "CCSD(T) on a cluster against r²SCAN+rVV10": {"on_each_member's_sign": {"agree": 2, "disagree": 0}, "on_each_pair's_order": {"agree": 1, "disagree": 0}, "mean_difference": 0.3, "mean_absolute_difference_as_percent_of_the_mean_size": 53.6, "mean_absolute_difference_in_changes_between_members_as_percent_of_their_mean_size": 15.4}, "RPBE against r²SCAN+rVV10": {"on_each_member's_sign": {"agree": 2, "disagree": 0}, "on_each_pair's_order": {"agree": 1, "disagree": 0}, "mean_difference": 0.74, "mean_absolute_difference_as_percent_of_the_mean_size": 132.1, "mean_absolute_difference_in_changes_between_members_as_percent_of_their_mean_size": 64.1}}}, {"quantity": "the adsorption energy, in eV", "methods_and_checks": ["Plane-wave PAW DFT on slabs in the DFT code, with no zero-point terms. A learned potential proposed the structures, r²SCAN+rVV10 converged them, and any other method is a single point on those. Where 17 saddles from the same search were set against experiments, mostly for small molecules on silicon and metals, r²SCAN+rVV10's energy from the gas was off by 0.38 eV on average (70% of their mean size), and too low in 16. Against seven measured activation energies of eliminations from silanes, halodisilanes and germanes in the gas, r²SCAN+rVV10 with zero-point terms was off by 0.18 eV on average (8%), and missed our mark on the changes between like reactions (0.28 eV off, or about 100% of their mean size). On those molecules ωB97M-V (7%) and CCSD(T) (5%) met our marks. The highest step of one atom's removal didn't predict the measured activation energies of eight whole etches of Si and SiO₂, and missed our mark. Three of those, all by halogens or their atoms, had a stage for which no path to a stable product was found, and the other five were off by 0.8 eV on average (about 80%). RPBE has no dispersion term, so can put a state that dispersion binds, as it does a large adsorbed molecule, far too high. The methods' agreement is therefore also counted without it. A value “on a cluster” is a hybrid's on the slab, corrected to the named method on a cluster that is cut from it, and so isn't independent of that hybrid's."], "members": [{"member": "H₂O", "note": "Its own record lists a doubt.", "r²SCAN+rVV10": -1.55, "CCSD(T) on a cluster": -1.35, "HSE06-D3(BJ)": -1.46, "rev-vdW-DF2": -1.42, "RPBE": -0.73, "ωB97M-V": -1.38}, {"member": "none", "r²SCAN+rVV10": -0.73, "CCSD(T) on a cluster": -0.66, "HSE06-D3(BJ)": -0.71, "rev-vdW-DF2": -0.68, "RPBE": -0.39, "ωB97M-V": -0.66}], "agreement": {"margin": 0.03, "all methods but CCSD(T) on a cluster and RPBE": {"on_each_member's_sign": {"agree": 2, "disagree": 0}, "on_each_pair's_order": {"agree": 1, "disagree": 0}}, "all methods": {"on_each_member's_sign": {"agree": 2, "disagree": 0}, "on_each_pair's_order": {"agree": 1, "disagree": 0}}, "HSE06-D3(BJ) against r²SCAN+rVV10": {"on_each_member's_sign": {"agree": 2, "disagree": 0}, "on_each_pair's_order": {"agree": 1, "disagree": 0}, "mean_difference": 0.055, "mean_absolute_difference_as_percent_of_the_mean_size": 4.8, "mean_absolute_difference_in_changes_between_members_as_percent_of_their_mean_size": 8.5}, "rev-vdW-DF2 against r²SCAN+rVV10": {"on_each_member's_sign": {"agree": 2, "disagree": 0}, "on_each_pair's_order": {"agree": 1, "disagree": 0}, "mean_difference": 0.09, "mean_absolute_difference_as_percent_of_the_mean_size": 7.9, "mean_absolute_difference_in_changes_between_members_as_percent_of_their_mean_size": 9.8}, "ωB97M-V against r²SCAN+rVV10": {"on_each_member's_sign": {"agree": 2, "disagree": 0}, "on_each_pair's_order": {"agree": 1, "disagree": 0}, "mean_difference": 0.12, "mean_absolute_difference_as_percent_of_the_mean_size": 10.5, "mean_absolute_difference_in_changes_between_members_as_percent_of_their_mean_size": 12.2}, "CCSD(T) on a cluster against r²SCAN+rVV10": {"on_each_member's_sign": {"agree": 2, "disagree": 0}, "on_each_pair's_order": {"agree": 1, "disagree": 0}, "mean_difference": 0.135, "mean_absolute_difference_as_percent_of_the_mean_size": 11.8, "mean_absolute_difference_in_changes_between_members_as_percent_of_their_mean_size": 15.9}, "RPBE against r²SCAN+rVV10": {"on_each_member's_sign": {"agree": 2, "disagree": 0}, "on_each_pair's_order": {"agree": 1, "disagree": 0}, "mean_difference": 0.58, "mean_absolute_difference_as_percent_of_the_mean_size": 50.9, "mean_absolute_difference_in_changes_between_members_as_percent_of_their_mean_size": 58.5}}}, {"quantity": "the reaction energy, in eV", "methods_and_checks": ["Plane-wave PAW DFT on slabs in the DFT code, with no zero-point terms. A learned potential proposed the structures, r²SCAN+rVV10 converged them, and any other method is a single point on those. Where 17 saddles from the same search were set against experiments, mostly for small molecules on silicon and metals, r²SCAN+rVV10's energy from the gas was off by 0.38 eV on average (70% of their mean size), and too low in 16. Against seven measured activation energies of eliminations from silanes, halodisilanes and germanes in the gas, r²SCAN+rVV10 with zero-point terms was off by 0.18 eV on average (8%), and missed our mark on the changes between like reactions (0.28 eV off, or about 100% of their mean size). On those molecules ωB97M-V (7%) and CCSD(T) (5%) met our marks. The highest step of one atom's removal didn't predict the measured activation energies of eight whole etches of Si and SiO₂, and missed our mark. Three of those, all by halogens or their atoms, had a stage for which no path to a stable product was found, and the other five were off by 0.8 eV on average (about 80%). RPBE has no dispersion term, so can put a state that dispersion binds, as it does a large adsorbed molecule, far too high. The methods' agreement is therefore also counted without it. A value “on a cluster” is a hybrid's on the slab, corrected to the named method on a cluster that is cut from it, and so isn't independent of that hybrid's. A relay comes back unchanged, so it can't change this energy. Any differences here only show which forms of the surface and the product each case's search found."], "members": [{"member": "H₂O", "note": "Its own record lists a doubt. It's to the lowest product found, which is at another bond or site than the path. The path's own is +0.30 eV in r²SCAN+rVV10.", "r²SCAN+rVV10": -0.16, "CCSD(T) on a cluster": -0.05, "HSE06-D3(BJ)": -0.05, "rev-vdW-DF2": -0.06, "RPBE": 0.31, "ωB97M-V": -0.12}, {"member": "none", "note": "It's to the lowest product found, which is at another bond or site than the path. The path's own is +0.30 eV in r²SCAN+rVV10.", "r²SCAN+rVV10": -0.16, "CCSD(T) on a cluster": -0.05, "HSE06-D3(BJ)": -0.05, "rev-vdW-DF2": -0.06, "RPBE": 0.31, "ωB97M-V": -0.12}], "agreement": {"margin": 0.03, "all methods but CCSD(T) on a cluster and RPBE": {"on_each_member's_sign": {"agree": 2, "disagree": 0}, "on_each_pair's_order": {"agree": 0, "disagree": 0, "too_close_to_tell": 1}}, "all methods": {"on_each_member's_sign": {"agree": 0, "disagree": 2}, "on_each_pair's_order": {"agree": 0, "disagree": 0, "too_close_to_tell": 1}}, "HSE06-D3(BJ) against r²SCAN+rVV10": {"on_each_member's_sign": {"agree": 2, "disagree": 0}, "on_each_pair's_order": {"agree": 0, "disagree": 0, "too_close_to_tell": 1}, "mean_difference": 0.11, "mean_absolute_difference_as_percent_of_the_mean_size": 68.8, "mean_absolute_difference_in_changes_between_members_as_percent_of_their_mean_size": null}, "rev-vdW-DF2 against r²SCAN+rVV10": {"on_each_member's_sign": {"agree": 2, "disagree": 0}, "on_each_pair's_order": {"agree": 0, "disagree": 0, "too_close_to_tell": 1}, "mean_difference": 0.1, "mean_absolute_difference_as_percent_of_the_mean_size": 62.5, "mean_absolute_difference_in_changes_between_members_as_percent_of_their_mean_size": null}, "ωB97M-V against r²SCAN+rVV10": {"on_each_member's_sign": {"agree": 2, "disagree": 0}, "on_each_pair's_order": {"agree": 0, "disagree": 0, "too_close_to_tell": 1}, "mean_difference": 0.04, "mean_absolute_difference_as_percent_of_the_mean_size": 25.0, "mean_absolute_difference_in_changes_between_members_as_percent_of_their_mean_size": null}, "CCSD(T) on a cluster against r²SCAN+rVV10": {"on_each_member's_sign": {"agree": 2, "disagree": 0}, "on_each_pair's_order": {"agree": 0, "disagree": 0, "too_close_to_tell": 1}, "mean_difference": 0.11, "mean_absolute_difference_as_percent_of_the_mean_size": 68.8, "mean_absolute_difference_in_changes_between_members_as_percent_of_their_mean_size": null}, "RPBE against r²SCAN+rVV10": {"on_each_member's_sign": {"agree": 0, "disagree": 2}, "on_each_pair's_order": {"agree": 0, "disagree": 0, "too_close_to_tell": 1}, "mean_difference": 0.47, "mean_absolute_difference_as_percent_of_the_mean_size": 293.8, "mean_absolute_difference_in_changes_between_members_as_percent_of_their_mean_size": null}}}]}